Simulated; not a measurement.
{"formula": "Ca2LaMg5", "space_group": "I4/mmm", "property": "electric field gradients and quadrupole couplings", "method": {"name": "r²SCAN", "program": "dft", "known_error": "In our tests on 74 crystals, 83 quadrupole couplings of various elements lay typically 10% from the measured ones, and within 25% four times in five, though small ones can be far off."}, "notes": ["The gradients are for atoms at rest. Vzz is the tensor's principal value of largest size. A coupling is the size of eQVzz/h, for the isotope's tabulated quadrupole moment Q (Stone, IAEA, INDC(NDS)-0833, 2021). A site's number counts its element's sites in the structure's order."], "caution": "Some of these results are doubtful; see the notes after them.", "structure": {"cell": {"a": 5.486, "c": 15.358}, "sites": [["Ca", "4e", 0, 0, 0.2571], ["La", "2a", 0, 0, 0], ["Mg", "2b", 0, 0, 0.5], ["Mg", "8g", 0, 0.5, 0.1185]], "relaxed_in": "r²SCAN", "starting_structure": "a calculated one from the Alexandria database"}, "values": {"sites": {"Ca": {"Vzz_1e21_V_per_m2": -0.35, "asymmetry": 0.0, "isotope": "43Ca", "quadrupole_coupling_size_MHz": 0.346, "highest_NQR_line_MHz": 0.074}, "La": {"Vzz_1e21_V_per_m2": -0.91, "asymmetry": 0.0, "Vzz_axis": "along c", "isotope": "139La", "quadrupole_coupling_size_MHz": 4.55, "highest_NQR_line_MHz": 0.974}, "Mg1": {"Vzz_1e21_V_per_m2": 0.82, "asymmetry": 0.0, "isotope": "25Mg", "quadrupole_coupling_size_MHz": 3.95, "highest_NQR_line_MHz": 1.18}, "Mg2": {"Vzz_1e21_V_per_m2": -0.18, "asymmetry": 0.6, "isotope": "25Mg", "quadrupole_coupling_size_MHz": 0.876, "highest_NQR_line_MHz": 0.248}}}, "ground_state": {"method": "r²SCAN", "program": "dft", "energy_above_hull_meV_per_atom": 51, "magnetic_order": "none"}, "notes_on_the_results": {"notes": ["At La, a coarser mesh of k-points changes the gradient by 11%.", "At Ca, Mg1 and Mg2, a coarser mesh of k-points may change the gradient by up to a quarter, or by 0.04 × 10²¹ V/m² where it is small."]}, "run_times": {"this_property": ["r²SCAN single point with electric field gradients (8 atoms, 1,728 k-points): 11 s on 16 vCPUs (AMD EPYC).", "r²SCAN single point with electric field gradients (8 atoms, 864 k-points): 14 s on 4 vCPUs (AMD EPYC).", "Together these used 3.9 vCPU-minutes."]}}